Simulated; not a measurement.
{"formula": "SrCaO2", "space_group": "I4_1/amd", "property": "phonon spectrum", "method": {"name": "harmonic phonons by finite displacements in r²SCAN", "program": "The DFT code for the forces and phonopy 4.13 for the interpolation, with our own scripts for the force constants and sums", "known_error": "In our tests of r²SCAN on insulators without moments, the highest optical frequency at Γ, without any longitudinal shift, was typically 1.3% from the measured one (91 crystals) and the entropy at 298 K 1.2% (62), with nine in ten within about 6 and 4%, but one soft polar mode was 30% too low."}, "notes": ["The force constants are from frozen waves at 10 distinct wavevectors, on a superlattice that is at least 14 Å across.", "The LO–TO splitting is from Born charges and ε∞ found by perturbation theory with r²SCAN.", "The optical frequencies at Γ are without the shift of the longitudinal modes.", "The sums over the modes are given whether or not the crystal survives to each temperature, and leave out anharmonicity and thermal expansion.", "An instability between the calculated wavevectors could be missed, as could a weak one to a uniform strain.", "The Debye temperature is that of a Debye spectrum with the same mean frequency, and can lie far from the usual one, which rests on the sound waves.", "The dispersion's lines are in the reciprocal axes of the conventional cell, and run from Γ up to the wave that doubles the primitive cell. A point with * is interpolated, which is least sure for the lowest branches, and can make a real mode imaginary. At ζ = 0 the longitudinal modes have their shift for that direction.", "Wavevectors q are in the reciprocal axes of the conventional cell.", "The remaining notes are on the crystal's structure and ground state.", "The gap in r²SCAN is typically 20 to 30% too narrow, by our tests."], "caution": "The crystal's structure or ground state is in some doubt; see the notes after the results.", "values": {"has_imaginary_modes": false, "highest_frequency_cm-1": 527, "optical_frequencies_at_gamma_cm-1": [143, 143, 166, 169, 169, 172, 188, 188, 217, 217, 268, 268, 270, 278, 335, 335, 346, 346, 348, 350, 359], "highest_longitudinal_frequency_at_gamma_cm-1": 527, "frequencies_at_zone_boundary_cm-1": {"q = (1/2, 0, 1/2)": [102, 115, 125, 143, 149, 167, 176, 190, 195, 205, 212, 220, 248, 248, 281, 281, 308, 326, 332, 338, 383, 399, 438, 489], "q = (0, 0, 1)": [102, 102, 107, 107, 142, 142, 168, 168, 180, 180, 198, 198, 210, 210, 270, 270, 286, 286, 318, 318, 371, 371, 460, 460], "q = (1/2, 1/2, 0)": [119, 119, 129, 129, 132, 132, 194, 194, 215, 215, 229, 229, 288, 288, 295, 295, 310, 310, 347, 347, 421, 421, 475, 475]}, "dispersion_cm-1": {"(ζ, 0, 0)": {"ζ = 0": [0, 0, 0, 143, 143, 166, 169, 172, 188, 188, 212, 217, 268, 268, 269, 278, 291, 335, 335, 346, 348, 350, 359, 518], "ζ = 1/4*": [61, 62, 105, 149, 149, 156, 170, 174, 186, 211, 213, 216, 268, 273, 276, 282, 286, 333, 341, 342, 348, 383, 395, 510], "ζ = 1/2": [100, 105, 126, 145, 155, 173, 174, 182, 192, 201, 205, 229, 259, 263, 281, 283, 287, 324, 330, 340, 361, 417, 445, 480], "ζ = 3/4*": [113, 114, 115, 127, 139, 160, 168, 179, 188, 200, 206, 217, 223, 230, 275, 275, 285, 298, 322, 342, 364, 393, 462, 465], "ζ = 1": [102, 102, 107, 107, 142, 142, 168, 168, 180, 180, 198, 198, 210, 210, 270, 270, 286, 286, 318, 318, 371, 371, 460, 460]}, "(ζ, ζ, 0)": {"ζ = 0": [0, 0, 0, 143, 143, 166, 169, 172, 188, 188, 212, 217, 268, 268, 269, 278, 291, 335, 335, 346, 348, 350, 359, 518], "ζ = 1/8*": [45, 47, 77, 141, 155, 158, 166, 177, 190, 200, 204, 224, 266, 273, 274, 285, 286, 334, 335, 346, 354, 368, 378, 515], "ζ = 1/4": [84, 85, 138, 140, 140, 161, 163, 188, 190, 206, 215, 226, 269, 281, 282, 284, 299, 337, 338, 347, 363, 402, 419, 505], "ζ = 3/8*": [109, 111, 128, 139, 142, 143, 170, 204, 207, 215, 221, 228, 278, 284, 288, 300, 308, 318, 342, 348, 397, 424, 454, 490], "ζ = 1/2": [119, 119, 129, 129, 132, 132, 194, 194, 215, 215, 229, 229, 288, 288, 295, 295, 310, 310, 347, 347, 421, 421, 475, 475]}, "(0, 0, ζ)": {"ζ = 0": [0, 0, 0, 143, 143, 166, 169, 169, 188, 188, 191, 217, 217, 268, 268, 269, 335, 335, 346, 346, 348, 350, 359, 527], "ζ = 1/4*": [32, 32, 58, 139, 139, 163, 169, 169, 187, 187, 188, 215, 215, 266, 268, 268, 329, 329, 340, 343, 353, 353, 369, 522], "ζ = 1/2": [62, 62, 107, 131, 131, 157, 170, 170, 183, 184, 184, 208, 208, 254, 268, 268, 319, 322, 323, 323, 362, 362, 396, 509], "ζ = 3/4*": [86, 86, 119, 119, 136, 148, 169, 169, 181, 181, 187, 201, 201, 235, 269, 269, 295, 298, 319, 319, 369, 369, 428, 488], "ζ = 1": [102, 102, 107, 107, 142, 142, 168, 168, 180, 180, 198, 198, 210, 210, 270, 270, 286, 286, 318, 318, 371, 371, 460, 460]}}, "density_of_states": {"bin_width_cm-1": 40, "percent_of_modes": [0, 1, 7, 16, 13, 14, 9, 12, 11, 5, 5, 3, 4, 0]}, "mean_frequency_cm-1": 252, "mean_frequency_by_element_cm-1": {"Sr": 156, "Ca": 215, "O": 318}, "debye_temperature_of_the_mean_frequency_K": 483, "widest_gap_cm-1": 0, "zero_point_energy_meV_per_atom": 46.8, "vibrational_free_energy_meV_per_atom": {"50 K": 47, "100 K": 45, "200 K": 34, "298 K": 13, "600 K": -91, "1000 K": -286}, "vibrational_entropy_J_per_K_mol_atoms": {"50 K": 1.1, "100 K": 5.7, "200 K": 16.1, "298 K": 24.2, "600 K": 40.4, "1000 K": 52.9}, "isochoric_heat_capacity_J_per_K_mol_atoms": {"50 K": 3.2, "100 K": 10.6, "200 K": 18.8, "298 K": 21.8, "600 K": 24.1, "1000 K": 24.6}, "isochoric_specific_heat_at_298_K_J_per_g_K": 0.545, "mean_on_site_force_constant_N_per_m": {"Sr": 146, "Ca": 122, "O": 103}, "rms_displacement_along_one_axis_at_298_K_Å": {"Sr": 0.072, "Ca": 0.079, "O": 0.086}, "rms_displacement_along_one_axis_at_0_K_Å": {"Sr": 0.038, "Ca": 0.047, "O": 0.061}, "rms_displacement_by_axis_at_298_K_Å": {"Sr": {"c": 0.076, "perpendicular to c": 0.07}, "Ca": {"c": 0.071, "perpendicular to c": 0.082}, "O": {"c": 0.081, "perpendicular to c": 0.088}}}, "structure": {"origin_choice": 2, "cell": {"a": 5, "c": 9.926}, "sites": [["Sr", "4a", 0, 0.75, 0.125], ["Ca", "4b", 0, 0.25, 0.375], ["O", "8e", 0, 0.25, 0.1351]], "relaxed_in": "r²SCAN", "starting_structure": "a calculated one from the Alexandria database"}, "ground_state": {"method": "r²SCAN", "program": "dft", "energy_above_hull_meV_per_atom": 35, "magnetic_order": "none"}, "notes_on_the_results": {"notes": ["The zone's boundary is listed only where a wave doubles the cell. The softest mode there has 91% of its kinetic energy on Sr, and moves the atoms mostly along c. Sr moves furthest.", "The spectrum has no gap wider than 6 cm⁻¹.", "The remaining notes are on the crystal's structure and ground state.", "Another structure of this formula, one from Alexandria in space group R-3m, lies 6 meV per atom below the crystal."]}, "run_times": {"this_property": ["r²SCAN single point, 21 runs: from 7 s (8 atoms, 128 k-points) to 32 s (16 atoms, 64 k-points) on 4 vCPUs (AMD EPYC), summing to 7.6 min.", "r²SCAN single point, 21 runs (32 atoms, 32 k-points): 15 to 21 s each on 16 vCPUs (AMD EPYC), summing to 6.1 min.", "r²SCAN DFPT permittivity and Born charges with their ground state (8 atoms, 75 k-points, further k-points of its own for the field's response): 15 s on 4 vCPUs (AMD EPYC).", "phonopy, phonon spectrum and thermal properties from given force constants (8 atoms): 3 s on 4 vCPUs (AMD EPYC).", "phonopy, phonon density of states from given force constants (8 atoms): 2 s on 4 vCPUs (AMD EPYC).", "phonopy, phonon dispersion from given force constants (8 atoms): 2 s on 4 vCPUs (AMD EPYC).", "Together these used 2.1 vCPU-hours."]}}